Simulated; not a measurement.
{"material": "Ge in Ru", "family": "solutes and basal stacking faults in ruthenium and titanium", "design": {"metal": "Ru", "solute": "Ge"}, "subject": "A solute's effect on the basal stacking fault I₂ of an hcp metal", "method": "The DFT code: r²SCAN with PAW at 420 eV and Gaussian smearing of 0.2 eV, extrapolated to none. Periodic stacks of six basal layers of four atoms, with and without the intrinsic fault I₂, have their atoms relaxed in a fixed cell, on a mesh of 17×17×6 k-points in Ru and 15×15×6 in Ti. A solute's volume comes from the stress in a crystal of 96 atoms, which the learned potential PET-OMat (for Ru) or PET-MAD (for Ti) relaxes first. V, Cr, Mn, Fe and Co are given a starting spin. If that potential finds that a rattle lowers any stack with the solute, all four start from its rattled minima, on a coarser mesh.", "check_against_measurements": {"summary": "No measured slope was found for any hcp metal, so the checks are on others. Five solutes' slopes in Cu and Ag were off by 60% of their size, and the ratio between two pure fcc metals' faults by about 30%. A sixth slope, of Mg in Al (Kritzinger 1967), whose measured change is within its own error, was missed by 36 mJ/m² for each at.%. The one hcp metal with a measured fault, Co, came out with the wrong sign (−75 mJ/m², against 27, Korner 1983), and so isn't offered.", "properties": {"slope of the stacking-fault energy": {"bar": "unchecked", "least_change_taken_as_resolved": "20 mJ/m² per at.%"}}}, "limits": "All is at 0 K. The solute takes the place of a metal atom and lies at random, so it doesn't gather at the fault, and whether it would dissolve or precipitate isn't tested. Each solute has six images of itself two bond lengths away in its layer, with their spins parallel, and the slope is that between 0 and 4.2 at.%. A solute with spin starts from one state in each cell, and no lower one is sought.", "values": [{"property": "volume that one dissolved atom adds", "value": 0.906, "unit": "Å³"}, {"property": "stacking-fault energy of the pure metal", "value": 702.062, "unit": "mJ/m²"}, {"property": "slope of the stacking-fault energy", "value": -37.268, "unit": "mJ/m² per at.%"}], "report": "Ru is hcp here, with a = 2.704 Å, c = 4.262 Å and a bulk modulus of 339 GPa.\nIn the grain, Ge (in place of one Ru, 12 neighbours at 2.66–2.73 Å and the next at 3.78) changes the volume by +0.91 Å³, or +7% of one Ru atom's. The learned potential PET-OMat relaxed that cell, and r²SCAN relaxed it further.\nAt 0 K, the intrinsic stacking fault of pure Ru costs 702.1 mJ/m². With Ge as a quarter of the first, second or third layer from the fault, it costs 433.2, 518.2 or 688.9. Their mean, 546.8, stands for a random solution of 4.2 at.%, at that solution's own volume, so each at.% changes the fault's energy by -37.27 mJ/m².\nIn the learned potential PET-OMat a rattle lowers at least one of the stacks with Ge, so DFT relaxed all four from that potential's rattled minima. Ge ends 0.00 Å from the centre of its neighbours with no fault, and 0.04, 0.02 and 0.01 Å with one.", "cells": [{"cell": "clean grain", "k_mesh": [5, 5, 5], "energy_eV": -565507.420461315, "stress_GPa": [[-0.1759, 0.0, -0.0], [0.0, -0.1759, -0.0], [-0.0, -0.0, -0.1115]], "total_site_moment_bohr_magnetons": 0.0, "start_made_by": "the ideal lattice", "start_angstrom": {"symbols": ["Ru", "Ru", "Ru", "Ru", "Ru", "Ru", "Ru", "Ru", "Ru", "Ru", "Ru", "Ru", "Ru", "Ru", "Ru", "Ru", "Ru", "Ru", "Ru", "Ru", "Ru", "Ru", "Ru", "Ru", "Ru", "Ru", "Ru", "Ru", "Ru", "Ru", "Ru", "Ru", "Ru", "Ru", "Ru", "Ru", "Ru", "Ru", "Ru", "Ru", "Ru", "Ru", "Ru", "Ru", "Ru", "Ru", "Ru", "Ru", "Ru", "Ru", "Ru", "Ru", "Ru", "Ru", "Ru", "Ru", "Ru", "Ru", "Ru", "Ru", "Ru", "Ru", "Ru", "Ru", "Ru", "Ru", "Ru", "Ru", "Ru", "Ru", "Ru", "Ru", "Ru", "Ru", "Ru", "Ru", "Ru", "Ru", "Ru", "Ru", "Ru", "Ru", "Ru", "Ru", "Ru", "Ru", "Ru", "Ru", "Ru", "Ru", "Ru", "Ru", "Ru", "Ru", "Ru", "Ru"], "cell": [[10.8148, 0.0, 0.0], [-5.4074, 9.365892, 0.0], [0.0, 0.0, 12.7848]], "positions": [[0.0, 0.0, 0.0], [0.0, 1.560982, 2.1308], [0.0, 0.0, 4.2616], [0.0, 1.560982, 6.3924], [0.0, 0.0, 8.5232], [0.0, 1.560982, 10.654], [-1.35185, 2.341473, 0.0], [-1.35185, 3.902455, 2.1308], [-1.35185, 2.341473, 4.2616], [-1.35185, 3.902455, 6.3924], [-1.35185, 2.341473, 8.5232], [-1.35185, 3.902455, 10.654], [-2.7037, 4.682946, 0.0], [-2.7037, 6.243928, 2.1308], [-2.7037, 4.682946, 4.2616], [-2.7037, 6.243928, 6.3924], [-2.7037, 4.682946, 8.5232], [-2.7037, 6.243928, 10.654], [-4.05555, 7.024419, 0.0], [-4.05555, 8.585401, 2.1308], [-4.05555, 7.024419, 4.2616], [-4.05555, 8.585401, 6.3924], [-4.05555, 7.024419, 8.5232], [-4.05555, 8.585401, 10.654], [2.7037, 0.0, 0.0], [2.7037, 1.560982, 2.1308], [2.7037, 0.0, 4.2616], [2.7037, 1.560982, 6.3924], [2.7037, 0.0, 8.5232], [2.7037, 1.560982, 10.654], [1.35185, 2.341473, 0.0], [1.35185, 3.902455, 2.1308], [1.35185, 2.341473, 4.2616], [1.35185, 3.902455, 6.3924], [1.35185, 2.341473, 8.5232], [1.35185, 3.902455, 10.654], [0.0, 4.682946, 0.0], [0.0, 6.243928, 2.1308], [0.0, 4.682946, 4.2616], [0.0, 6.243928, 6.3924], [0.0, 4.682946, 8.5232], [0.0, 6.243928, 10.654], [-1.35185, 7.024419, 0.0], [-1.35185, 8.585401, 2.1308], [-1.35185, 7.024419, 4.2616], [-1.35185, 8.585401, 6.3924], [-1.35185, 7.024419, 8.5232], [-1.35185, 8.585401, 10.654], [5.4074, 0.0, 0.0], [5.4074, 1.560982, 2.1308], [5.4074, 0.0, 4.2616], [5.4074, 1.560982, 6.3924], [5.4074, 0.0, 8.5232], [5.4074, 1.560982, 10.654], [4.05555, 2.341473, 0.0], [4.05555, 3.902455, 2.1308], [4.05555, 2.341473, 4.2616], [4.05555, 3.902455, 6.3924], [4.05555, 2.341473, 8.5232], [4.05555, 3.902455, 10.654], [2.7037, 4.682946, 0.0], [2.7037, 6.243928, 2.1308], [2.7037, 4.682946, 4.2616], [2.7037, 6.243928, 6.3924], [2.7037, 4.682946, 8.5232], [2.7037, 6.243928, 10.654], [1.35185, 7.024419, 0.0], [1.35185, 8.585401, 2.1308], [1.35185, 7.024419, 4.2616], [1.35185, 8.585401, 6.3924], [1.35185, 7.024419, 8.5232], [1.35185, 8.585401, 10.654], [8.1111, 0.0, 0.0], [8.1111, 1.560982, 2.1308], [8.1111, 0.0, 4.2616], [8.1111, 1.560982, 6.3924], [8.1111, 0.0, 8.5232], [8.1111, 1.560982, 10.654], [6.75925, 2.341473, 0.0], [6.75925, 3.902455, 2.1308], [6.75925, 2.341473, 4.2616], [6.75925, 3.902455, 6.3924], [6.75925, 2.341473, 8.5232], [6.75925, 3.902455, 10.654], [5.4074, 4.682946, 0.0], [5.4074, 6.243928, 2.1308], [5.4074, 4.682946, 4.2616], [5.4074, 6.243928, 6.3924], [5.4074, 4.682946, 8.5232], [5.4074, 6.243928, 10.654], [4.05555, 7.024419, 0.0], [4.05555, 8.585401, 2.1308], [4.05555, 7.024419, 4.2616], [4.05555, 8.585401, 6.3924], [4.05555, 7.024419, 8.5232], [4.05555, 8.585401, 10.654]]}, "relaxed_by_dft_angstrom": {"symbols": ["Ru", "Ru", "Ru", "Ru", "Ru", "Ru", "Ru", "Ru", "Ru", "Ru", "Ru", "Ru", "Ru", "Ru", "Ru", "Ru", "Ru", "Ru", "Ru", "Ru", "Ru", "Ru", "Ru", "Ru", "Ru", "Ru", "Ru", "Ru", "Ru", "Ru", "Ru", "Ru", "Ru", "Ru", "Ru", "Ru", "Ru", "Ru", "Ru", "Ru", "Ru", "Ru", "Ru", "Ru", "Ru", "Ru", "Ru", "Ru", "Ru", "Ru", "Ru", "Ru", "Ru", "Ru", "Ru", "Ru", "Ru", "Ru", "Ru", "Ru", "Ru", "Ru", "Ru", "Ru", "Ru", "Ru", "Ru", "Ru", "Ru", "Ru", "Ru", "Ru", "Ru", "Ru", "Ru", "Ru", "Ru", "Ru", "Ru", "Ru", "Ru", "Ru", "Ru", "Ru", "Ru", "Ru", "Ru", "Ru", "Ru", "Ru", "Ru", "Ru", "Ru", "Ru", "Ru", "Ru"], "cell": [[10.8148, 0.0, 0.0], [-5.4074, 9.365892, 0.0], [0.0, 0.0, 12.7848]], "positions": [[-0.0, -0.0, -0.0], [0.0, 1.560982, 2.1308], [-0.0, -0.0, 4.2616], [0.0, 1.560982, 6.3924], [-0.0, -0.0, 8.5232], [0.0, 1.560982, 10.654], [-1.35185, 2.341473, -0.0], [-1.35185, 3.902455, 2.1308], [-1.35185, 2.341473, 4.2616], [-1.35185, 3.902455, 6.3924], [-1.35185, 2.341473, 8.5232], [-1.35185, 3.902455, 10.654], [-2.7037, 4.682946, -0.0], [-2.7037, 6.243928, 2.1308], [-2.7037, 4.682946, 4.2616], [-2.7037, 6.243928, 6.3924], [-2.7037, 4.682946, 8.5232], [-2.7037, 6.243928, 10.654], [-4.05555, 7.024419, -0.0], [-4.05555, 8.585401, 2.1308], [-4.05555, 7.024419, 4.2616], [-4.05555, 8.585401, 6.3924], [-4.05555, 7.024419, 8.5232], [-4.05555, 8.585401, 10.654], [2.7037, -0.0, -0.0], [2.7037, 1.560982, 2.1308], [2.7037, -0.0, 4.2616], [2.7037, 1.560982, 6.3924], [2.7037, -0.0, 8.5232], [2.7037, 1.560982, 10.654], [1.35185, 2.341473, -0.0], [1.35185, 3.902455, 2.1308], [1.35185, 2.341473, 4.2616], [1.35185, 3.902455, 6.3924], [1.35185, 2.341473, 8.5232], [1.35185, 3.902455, 10.654], [-0.0, 4.682946, -0.0], [0.0, 6.243928, 2.1308], [-0.0, 4.682946, 4.2616], [0.0, 6.243928, 6.3924], [-0.0, 4.682946, 8.5232], [0.0, 6.243928, 10.654], [-1.35185, 7.024419, -0.0], [-1.35185, 8.585401, 2.1308], [-1.35185, 7.024419, 4.2616], [-1.35185, 8.585401, 6.3924], [-1.35185, 7.024419, 8.5232], [-1.35185, 8.585401, 10.654], [5.4074, -0.0, -0.0], [5.4074, 1.560982, 2.1308], [5.4074, -0.0, 4.2616], [5.4074, 1.560982, 6.3924], [5.4074, -0.0, 8.5232], [5.4074, 1.560982, 10.654], [4.05555, 2.341473, -0.0], [4.05555, 3.902455, 2.1308], [4.05555, 2.341473, 4.2616], [4.05555, 3.902455, 6.3924], [4.05555, 2.341473, 8.5232], [4.05555, 3.902455, 10.654], [2.7037, 4.682946, -0.0], [2.7037, 6.243928, 2.1308], [2.7037, 4.682946, 4.2616], [2.7037, 6.243928, 6.3924], [2.7037, 4.682946, 8.5232], [2.7037, 6.243928, 10.654], [1.35185, 7.024419, -0.0], [1.35185, 8.585401, 2.1308], [1.35185, 7.024419, 4.2616], [1.35185, 8.585401, 6.3924], [1.35185, 7.024419, 8.5232], [1.35185, 8.585401, 10.654], [8.1111, -0.0, -0.0], [8.1111, 1.560982, 2.1308], [8.1111, -0.0, 4.2616], [8.1111, 1.560982, 6.3924], [8.1111, -0.0, 8.5232], [8.1111, 1.560982, 10.654], [6.75925, 2.341473, -0.0], [6.75925, 3.902455, 2.1308], [6.75925, 2.341473, 4.2616], [6.75925, 3.902455, 6.3924], [6.75925, 2.341473, 8.5232], [6.75925, 3.902455, 10.654], [5.4074, 4.682946, -0.0], [5.4074, 6.243928, 2.1308], [5.4074, 4.682946, 4.2616], [5.4074, 6.243928, 6.3924], [5.4074, 4.682946, 8.5232], [5.4074, 6.243928, 10.654], [4.05555, 7.024419, -0.0], [4.05555, 8.585401, 2.1308], [4.05555, 7.024419, 4.2616], [4.05555, 8.585401, 6.3924], [4.05555, 7.024419, 8.5232], [4.05555, 8.585401, 10.654]]}}, {"cell": "grain with one Ge", "site": "in place of one Ru, 12 neighbours at 2.66–2.73 Å and the next at 3.78", "energy_from_the_grain_eV": 0.0, "k_mesh": [5, 5, 5], "energy_eV": -563919.4078732334, "stress_GPa": [[-0.3107, -0.0, -0.0], [-0.0, -0.3107, -0.0], [-0.0, -0.0, -0.5532]], "total_site_moment_bohr_magnetons": 0.0, "start_made_by": "relaxation in the learned potential PET-OMat", "start_angstrom": {"symbols": ["Ge", "Ru", "Ru", "Ru", "Ru", "Ru", "Ru", "Ru", "Ru", "Ru", "Ru", "Ru", "Ru", "Ru", "Ru", "Ru", "Ru", "Ru", "Ru", "Ru", "Ru", "Ru", "Ru", "Ru", "Ru", "Ru", "Ru", "Ru", "Ru", "Ru", "Ru", "Ru", "Ru", "Ru", "Ru", "Ru", "Ru", "Ru", "Ru", "Ru", "Ru", "Ru", "Ru", "Ru", "Ru", "Ru", "Ru", "Ru", "Ru", "Ru", "Ru", "Ru", "Ru", "Ru", "Ru", "Ru", "Ru", "Ru", "Ru", "Ru", "Ru", "Ru", "Ru", "Ru", "Ru", "Ru", "Ru", "Ru", "Ru", "Ru", "Ru", "Ru", "Ru", "Ru", "Ru", "Ru", "Ru", "Ru", "Ru", "Ru", "Ru", "Ru", "Ru", "Ru", "Ru", "Ru", "Ru", "Ru", "Ru", "Ru", "Ru", "Ru", "Ru", "Ru", "Ru", "Ru"], "cell": [[10.8148, 0.0, 0.0], [-5.4074, 9.365892, 0.0], [0.0, 0.0, 12.7848]], "positions": [[0.000944, 0.003896, 0.004883], [0.000944, 1.569014, 2.157515], [0.000944, 0.003896, 4.255411], [0.000944, 1.561948, 6.397283], [0.000944, 0.003896, 8.539155], [0.000944, 1.569014, 10.637051], [-1.375662, 2.364238, 0.004883], [-1.350588, 3.908065, 2.140101], [-1.352864, 2.347096, 4.271351], [-1.351084, 3.908027, 6.397283], [-1.352864, 2.347096, 8.523215], [-1.350588, 3.908065, 10.654466], [-2.698263, 4.689437, 0.004883], [-2.701113, 6.247242, 2.140101], [-2.702569, 4.68695, 4.267044], [-2.701394, 6.246832, 6.397283], [-2.702569, 4.68695, 8.527522], [-2.701113, 6.247242, 10.654466], [-4.050643, 6.997442, 0.004883], [-4.051025, 8.58723, 2.157515], [-4.05409, 7.025756, 4.271351], [-4.057143, 8.590762, 6.397283], [-4.05409, 7.025756, 8.523215], [-4.051025, 8.58723, 10.637051], [2.733363, 0.015901, 0.004883], [2.703595, 1.564273, 2.137747], [2.707118, 0.004729, 4.271351], [2.703529, 1.564235, 6.397283], [2.707118, 0.004729, 8.523215], [2.703595, 1.564273, 10.65682], [1.37755, 2.364238, 0.004883], [1.352476, 3.908065, 2.140101], [1.354752, 2.347096, 4.271351], [1.352972, 3.908027, 6.397283], [1.354752, 2.347096, 8.523215], [1.352476, 3.908065, 10.654466], [0.000944, 4.684679, 0.004883], [0.000944, 6.247824, 2.135021], [0.000944, 4.688298, 4.266853], [0.000944, 6.247824, 6.397283], [0.000944, 4.688298, 8.527714], [0.000944, 6.247824, 10.659545], [-1.352779, 7.029397, 0.004883], [-1.349581, 8.588165, 2.140101], [-1.349646, 7.027588, 4.266853], [-1.349366, 8.588614, 6.397283], [-1.349646, 7.027588, 8.527714], [-1.349581, 8.588165, 10.654466], [5.408344, -0.001292, 0.004883], [5.408344, 1.565699, 2.137876], [5.408344, 0.003681, 4.267044], [5.408344, 1.565241, 6.397283], [5.408344, 0.003681, 8.527522], [5.408344, 1.565699, 10.65669], [4.055158, 2.344598, 0.004883], [4.057204, 3.905941, 2.137876], [4.055167, 2.344603, 4.266623], [4.056808, 3.90617, 6.397283], [4.055167, 2.344603, 8.527943], [4.057204, 3.905941, 10.65669], [2.700151, 4.689437, 0.004883], [2.703001, 6.247242, 2.140101], [2.704457, 4.68695, 4.267044], [2.703282, 6.246832, 6.397283], [2.704457, 4.68695, 8.527522], [2.703001, 6.247242, 10.654466], [1.354667, 7.029397, 0.004883], [1.351468, 8.588165, 2.140101], [1.351534, 7.027588, 4.266853], [1.351254, 8.588614, 6.397283], [1.351534, 7.027588, 8.527714], [1.351468, 8.588165, 10.654466], [8.083325, 0.015901, 0.004883], [8.113093, 1.564273, 2.137747], [8.10957, 0.004729, 4.271351], [8.113159, 1.564235, 6.397283], [8.10957, 0.004729, 8.523215], [8.113093, 1.564273, 10.65682], [6.76153, 2.344598, 0.004883], [6.759484, 3.905941, 2.137876], [6.761521, 2.344603, 4.266623], [6.75988, 3.90617, 6.397283], [6.761521, 2.344603, 8.527943], [6.759484, 3.905941, 10.65669], [5.408344, 4.688385, 0.004883], [5.408344, 6.249035, 2.137747], [5.408344, 4.688375, 4.266623], [5.408344, 6.249112, 6.397283], [5.408344, 4.688375, 8.527943], [5.408344, 6.249035, 10.65682], [4.052531, 6.997442, 0.004883], [4.052913, 8.58723, 2.157515], [4.055978, 7.025756, 4.271351], [4.059031, 8.590762, 6.397283], [4.055978, 7.025756, 8.523215], [4.052913, 8.58723, 10.637051]]}, "relaxed_by_dft_angstrom": {"symbols": ["Ge", "Ru", "Ru", "Ru", "Ru", "Ru", "Ru", "Ru", "Ru", "Ru", "Ru", "Ru", "Ru", "Ru", "Ru", "Ru", "Ru", "Ru", "Ru", "Ru", "Ru", "Ru", "Ru", "Ru", "Ru", "Ru", "Ru", "Ru", "Ru", "Ru", "Ru", "Ru", "Ru", "Ru", "Ru", "Ru", "Ru", "Ru", "Ru", "Ru", "Ru", "Ru", "Ru", "Ru", "Ru", "Ru", "Ru", "Ru", "Ru", "Ru", "Ru", "Ru", "Ru", "Ru", "Ru", "Ru", "Ru", "Ru", "Ru", "Ru", "Ru", "Ru", "Ru", "Ru", "Ru", "Ru", "Ru", "Ru", "Ru", "Ru", "Ru", "Ru", "Ru", "Ru", "Ru", "Ru", "Ru", "Ru", "Ru", "Ru", "Ru", "Ru", "Ru", "Ru", "Ru", "Ru", "Ru", "Ru", "Ru", "Ru", "Ru", "Ru", "Ru", "Ru", "Ru", "Ru"], "cell": [[10.8148, 0.0, 0.0], [-5.4074, 9.365892, 0.0], [0.0, 0.0, 12.7848]], "positions": [[0.000944, 0.003896, 0.004883], [0.000944, 1.569958, 2.160304], [0.000944, 0.003896, 4.258883], [0.000944, 1.563234, 6.397283], [0.000944, 0.003896, 8.535683], [0.000944, 1.569958, 10.634262], [-1.373855, 2.361711, 0.004883], [-1.35257, 3.906879, 2.139182], [-1.354398, 2.348525, 4.27035], [-1.352452, 3.907524, 6.397283], [-1.354398, 2.348525, 8.524216], [-1.35257, 3.906879, 10.655384], [-2.700049, 4.688405, 0.004883], [-2.703131, 6.246119, 2.139182], [-2.702903, 4.686758, 4.269418], [-2.702514, 6.245899, 6.397283], [-2.702903, 4.686758, 8.525148], [-2.703131, 6.246119, 10.655384], [-4.051928, 7.00027, 0.004883], [-4.050207, 8.586758, 2.160304], [-4.053619, 7.023714, 4.27035], [-4.05603, 8.590119, 6.397283], [-4.053619, 7.023714, 8.524216], [-4.050207, 8.586758, 10.634262], [2.730271, 0.0156, 0.004883], [2.706998, 1.566237, 2.138114], [2.709123, 0.005342, 4.27035], [2.702901, 1.563872, 6.397283], [2.709123, 0.005342, 8.524216], [2.706998, 1.566237, 10.656453], [1.375743, 2.361711, 0.004883], [1.354458, 3.906879, 2.139182], [1.356286, 2.348525, 4.27035], [1.35434, 3.907524, 6.397283], [1.356286, 2.348525, 8.524216], [1.354458, 3.906879, 10.655384], [0.000944, 4.682571, 0.004883], [0.000944, 6.247824, 2.13561], [0.000944, 4.687073, 4.264827], [0.000944, 6.247824, 6.397283], [0.000944, 4.687073, 8.529739], [0.000944, 6.247824, 10.658956], [-1.354605, 7.030451, 0.004883], [-1.349617, 8.590475, 2.139182], [-1.350706, 7.0282, 4.264827], [-1.349118, 8.59005, 6.397283], [-1.350706, 7.0282, 8.529739], [-1.349617, 8.590475, 10.655384], [5.408344, 0.000771, 0.004883], [5.408344, 1.564545, 2.138608], [5.408344, 0.004066, 4.269418], [5.408344, 1.565702, 6.397283], [5.408344, 0.004066, 8.525148], [5.408344, 1.564545, 10.655958], [4.052736, 2.3432, 0.004883], [4.056205, 3.906518, 2.138608], [4.053562, 2.343677, 4.26517], [4.057208, 3.905939, 6.397283], [4.053562, 2.343677, 8.529396], [4.056205, 3.906518, 10.655958], [2.701937, 4.688405, 0.004883], [2.705019, 6.246119, 2.139182], [2.704791, 4.686758, 4.269418], [2.704402, 6.245899, 6.397283], [2.704791, 4.686758, 8.525148], [2.705019, 6.246119, 10.655384], [1.356493, 7.030451, 0.004883], [1.351505, 8.590475, 2.139182], [1.352594, 7.0282, 4.264827], [1.351006, 8.59005, 6.397283], [1.352594, 7.0282, 8.529739], [1.351505, 8.590475, 10.655384], [8.086417, 0.0156, 0.004883], [8.10969, 1.566237, 2.138114], [8.107565, 0.005342, 4.27035], [8.113787, 1.563872, 6.397283], [8.107565, 0.005342, 8.524216], [8.10969, 1.566237, 10.656453], [6.763952, 2.3432, 0.004883], [6.760483, 3.906518, 2.138608], [6.763126, 2.343677, 4.26517], [6.75948, 3.905939, 6.397283], [6.763126, 2.343677, 8.529396], [6.760483, 3.906518, 10.655958], [5.408344, 4.691182, 0.004883], [5.408344, 6.245107, 2.138114], [5.408344, 4.690228, 4.26517], [5.408344, 6.249837, 6.397283], [5.408344, 4.690228, 8.529396], [5.408344, 6.245107, 10.656453], [4.053816, 7.00027, 0.004883], [4.052095, 8.586758, 2.160304], [4.055507, 7.023714, 4.27035], [4.057918, 8.590119, 6.397283], [4.055507, 7.023714, 8.524216], [4.052095, 8.586758, 10.634262]]}}, {"cell": "close-packed stack, pure, with no fault", "k_mesh": [17, 17, 6], "energy_eV": -141376.86864928063, "stress_GPa": [[-0.0061, -0.0, -0.0], [-0.0, -0.0061, 0.0], [-0.0, 0.0, -0.0593]], "total_site_moment_bohr_magnetons": 0.0, "start_made_by": "the ideal lattice", "start_angstrom": {"symbols": ["Ru", "Ru", "Ru", "Ru", "Ru", "Ru", "Ru", "Ru", "Ru", "Ru", "Ru", "Ru", "Ru", "Ru", "Ru", "Ru", "Ru", "Ru", "Ru", "Ru", "Ru", "Ru", "Ru", "Ru"], "cell": [[5.408, 0.0, 0.0], [2.704, 4.683465, 0.0], [0.0, 0.0, 12.786]], "positions": [[0.0, 0.0, 0.0], [6.76, 3.902888, 2.131], [1.352, 2.341733, 0.0], [5.408, 1.561155, 2.131], [2.704, 0.0, 0.0], [4.056, 3.902888, 2.131], [4.056, 2.341733, 0.0], [2.704, 1.561155, 2.131], [0.0, 0.0, 4.262], [6.76, 3.902888, 6.393], [1.352, 2.341733, 4.262], [5.408, 1.561155, 6.393], [2.704, 0.0, 4.262], [4.056, 3.902888, 6.393], [4.056, 2.341733, 4.262], [2.704, 1.561155, 6.393], [0.0, 0.0, 8.524], [6.76, 3.902888, 10.655], [1.352, 2.341733, 8.524], [5.408, 1.561155, 10.655], [2.704, 0.0, 8.524], [4.056, 3.902888, 10.655], [4.056, 2.341733, 8.524], [2.704, 1.561155, 10.655]]}, "relaxed_by_dft_angstrom": {"symbols": ["Ru", "Ru", "Ru", "Ru", "Ru", "Ru", "Ru", "Ru", "Ru", "Ru", "Ru", "Ru", "Ru", "Ru", "Ru", "Ru", "Ru", "Ru", "Ru", "Ru", "Ru", "Ru", "Ru", "Ru"], "cell": [[5.408, 0.0, 0.0], [2.704, 4.683465, 0.0], [0.0, 0.0, 12.786]], "positions": [[-0.0, 0.0, -0.0], [6.76, 3.902888, 2.131], [1.352, 2.341733, -0.0], [5.408, 1.561155, 2.131], [2.704, 0.0, -0.0], [4.056, 3.902888, 2.131], [4.056, 2.341733, -0.0], [2.704, 1.561155, 2.131], [-0.0, 0.0, 4.262], [6.76, 3.902888, 6.393], [1.352, 2.341733, 4.262], [5.408, 1.561155, 6.393], [2.704, 0.0, 4.262], [4.056, 3.902888, 6.393], [4.056, 2.341733, 4.262], [2.704, 1.561155, 6.393], [-0.0, 0.0, 8.524], [6.76, 3.902888, 10.655], [1.352, 2.341733, 8.524], [5.408, 1.561155, 10.655], [2.704, 0.0, 8.524], [4.056, 3.902888, 10.655], [4.056, 2.341733, 8.524], [2.704, 1.561155, 10.655]]}}, {"cell": "close-packed stack, pure, with a fault", "k_mesh": [17, 17, 6], "energy_eV": -141375.7587891387, "stress_GPa": [[0.8181, -0.0008, 0.0001], [-0.0008, 0.8171, -0.0001], [0.0001, -0.0001, -4.6224]], "total_site_moment_bohr_magnetons": 0.0, "start_made_by": "the ideal lattice", "start_angstrom": {"symbols": ["Ru", "Ru", "Ru", "Ru", "Ru", "Ru", "Ru", "Ru", "Ru", "Ru", "Ru", "Ru", "Ru", "Ru", "Ru", "Ru", "Ru", "Ru", "Ru", "Ru", "Ru", "Ru", "Ru", "Ru"], "cell": [[5.408, 0.0, 0.0], [2.704, 4.683465, 0.0], [-1.352, 0.780578, 12.786]], "positions": [[0.0, 0.0, 0.0], [6.76, 3.902888, 2.131], [1.352, 2.341733, 0.0], [5.408, 1.561155, 2.131], [2.704, 0.0, 0.0], [4.056, 3.902888, 2.131], [4.056, 2.341733, 0.0], [2.704, 1.561155, 2.131], [2.704, 4.683465, 4.262], [1.352, 3.902888, 6.393], [1.352, 2.341733, 4.262], [0.0, 1.561155, 6.393], [5.408, 4.683465, 4.262], [4.056, 3.902888, 6.393], [4.056, 2.341733, 4.262], [2.704, 1.561155, 6.393], [2.704, 4.683465, 8.524], [1.352, 3.902888, 10.655], [1.352, 2.341733, 8.524], [0.0, 1.561155, 10.655], [5.408, 4.683465, 8.524], [4.056, 3.902888, 10.655], [4.056, 2.341733, 8.524], [2.704, 1.561155, 10.655]]}, "relaxed_by_dft_angstrom": {"symbols": ["Ru", "Ru", "Ru", "Ru", "Ru", "Ru", "Ru", "Ru", "Ru", "Ru", "Ru", "Ru", "Ru", "Ru", "Ru", "Ru", "Ru", "Ru", "Ru", "Ru", "Ru", "Ru", "Ru", "Ru"], "cell": [[5.408, 0.0, 0.0], [2.704, 4.683465, 0.0], [-1.352, 0.780578, 12.786]], "positions": [[3.4e-05, -2e-05, 0.042559], [6.760016, 3.902878, 2.158645], [1.352034, 2.341713, 0.042559], [5.408016, 1.561146, 2.158645], [2.704034, -2e-05, 0.042559], [4.056016, 3.902878, 2.158645], [4.056034, 2.341713, 0.042559], [2.704016, 1.561146, 2.158645], [2.704011, 4.683459, 4.260442], [1.351989, 3.902894, 6.394558], [1.352011, 2.341726, 4.260442], [-1.1e-05, 1.561162, 6.394558], [5.408011, 4.683459, 4.260442], [4.055989, 3.902894, 6.394558], [4.056011, 2.341726, 4.260442], [2.703989, 1.561162, 6.394558], [2.703984, 4.683475, 8.496355], [1.351966, 3.902908, 10.612441], [1.351984, 2.341742, 8.496355], [-3.4e-05, 1.561175, 10.612441], [5.407984, 4.683475, 8.496355], [4.055966, 3.902908, 10.612441], [4.055984, 2.341742, 8.496355], [2.703966, 1.561175, 10.612441]]}}, {"cell": "close-packed stack, one Ge, with no fault", "k_mesh": [13, 13, 5], "energy_eV": -139788.61322676588, "stress_GPa": [[-0.0168, -0.0, -0.0], [-0.0, -0.0168, -0.0], [-0.0, -0.0, -0.4534]], "total_site_moment_bohr_magnetons": 0.0, "start_made_by": "relaxation in the learned potential PET-OMat", "start_angstrom": {"symbols": ["Ge", "Ru", "Ru", "Ru", "Ru", "Ru", "Ru", "Ru", "Ru", "Ru", "Ru", "Ru", "Ru", "Ru", "Ru", "Ru", "Ru", "Ru", "Ru", "Ru", "Ru", "Ru", "Ru", "Ru"], "cell": [[5.412, 0.0, 0.0], [2.706, 4.686929, 0.0], [0.0, 0.0, 12.798]], "positions": [[0.005125, 0.016424, -0.022751], [6.766942, 3.92036, 2.142005], [1.375828, 2.349668, -0.022751], [5.417125, 1.58241, 2.142005], [2.711125, 0.036865, -0.022751], [4.067309, 3.92036, 2.142005], [4.046423, 2.349668, -0.022751], [2.711125, 1.578734, 2.108988], [0.005125, 0.016424, 4.237158], [6.773549, 3.924175, 6.376249], [1.362162, 2.357558, 4.253374], [5.417125, 1.57478, 6.376249], [2.711125, 0.021086, 4.253374], [4.060702, 3.924175, 6.376249], [4.060088, 2.357558, 4.253374], [2.711125, 1.578734, 6.376249], [0.005125, 0.016424, 8.51534], [6.766942, 3.92036, 10.610493], [1.362162, 2.357558, 8.499123], [5.417125, 1.58241, 10.610493], [2.711125, 0.021086, 8.499123], [4.067309, 3.92036, 10.610493], [4.060088, 2.357558, 8.499123], [2.711125, 1.578734, 10.64351]]}, "relaxed_by_dft_angstrom": {"symbols": ["Ge", "Ru", "Ru", "Ru", "Ru", "Ru", "Ru", "Ru", "Ru", "Ru", "Ru", "Ru", "Ru", "Ru", "Ru", "Ru", "Ru", "Ru", "Ru", "Ru", "Ru", "Ru", "Ru", "Ru"], "cell": [[5.412, 0.0, 0.0], [2.706, 4.686929, 0.0], [0.0, 0.0, 12.798]], "positions": [[0.005125, 0.016424, -0.022751], [6.771235, 3.922839, 2.135042], [1.377588, 2.348652, -0.022751], [5.417125, 1.577453, 2.135042], [2.711125, 0.038898, -0.022751], [4.063016, 3.922839, 2.135042], [4.044662, 2.348652, -0.022751], [2.711125, 1.578734, 2.108815], [0.005125, 0.016424, 4.244619], [6.773597, 3.924203, 6.376249], [1.365192, 2.355808, 4.247484], [5.417125, 1.574725, 6.376249], [2.711125, 0.024585, 4.247484], [4.060654, 3.924203, 6.376249], [4.057058, 2.355808, 4.247484], [2.711125, 1.578734, 6.376249], [0.005125, 0.016424, 8.507879], [6.771235, 3.922839, 10.617456], [1.365192, 2.355808, 8.505013], [5.417125, 1.577453, 10.617456], [2.711125, 0.024585, 8.505013], [4.063016, 3.922839, 10.617456], [4.057058, 2.355808, 8.505013], [2.711125, 1.578734, 10.643683]]}}, {"cell": "close-packed stack, one Ge in layer 1 from a fault", "k_mesh": [13, 13, 5], "energy_eV": -139787.92742585726, "stress_GPa": [[0.4875, 0.0019, -0.0117], [0.0019, 0.5022, 0.019], [-0.0117, 0.019, -4.3953]], "total_site_moment_bohr_magnetons": 0.0, "start_made_by": "relaxation in the learned potential PET-OMat", "start_angstrom": {"symbols": ["Ge", "Ru", "Ru", "Ru", "Ru", "Ru", "Ru", "Ru", "Ru", "Ru", "Ru", "Ru", "Ru", "Ru", "Ru", "Ru", "Ru", "Ru", "Ru", "Ru", "Ru", "Ru", "Ru", "Ru"], "cell": [[5.412, 0.0, 0.0], [2.706, 4.686929, 0.0], [-1.353, 0.781155, 12.798]], "positions": [[0.005395, 0.018803, -0.052519], [6.770504, 3.930877, 2.169007], [1.405184, 2.4491, 0.018727], [5.424777, 1.574162, 2.170357], [2.610827, 0.007516, 0.019047], [4.05477, 3.918596, 2.168617], [4.118837, 2.275422, 0.019094], [2.711222, 1.57847, 2.143788], [2.711985, 4.703027, 4.252508], [1.35918, 3.924956, 6.375207], [1.361872, 2.364551, 4.261606], [0.006134, 1.578701, 6.374639], [5.410821, 4.703618, 4.25832], [4.062256, 3.921561, 6.383215], [4.066004, 2.355749, 4.258188], [2.710446, 1.577978, 6.362322], [2.712464, 4.705321, 8.471592], [1.356016, 3.87818, 10.572967], [1.358905, 2.359906, 8.490804], [0.043009, 1.600722, 10.57248], [5.417425, 4.70229, 8.471989], [4.065703, 3.920582, 10.630018], [4.061114, 2.35894, 8.471194], [2.674173, 1.602171, 10.570801]]}, "relaxed_by_dft_angstrom": {"symbols": ["Ge", "Ru", "Ru", "Ru", "Ru", "Ru", "Ru", "Ru", "Ru", "Ru", "Ru", "Ru", "Ru", "Ru", "Ru", "Ru", "Ru", "Ru", "Ru", "Ru", "Ru", "Ru", "Ru", "Ru"], "cell": [[5.412, 0.0, 0.0], [2.706, 4.686929, 0.0], [-1.353, 0.781155, 12.798]], "positions": [[0.002103, 0.013481, -0.044181], [6.777798, 3.933361, 2.15954], [1.36842, 2.412623, 0.019989], [5.422004, 1.566582, 2.15964], [2.653629, -0.002563, 0.017657], [4.052969, 3.9235, 2.164087], [4.109618, 2.322533, 0.018531], [2.712274, 1.578744, 2.123278], [2.712734, 4.702678, 4.255148], [1.359363, 3.924121, 6.383032], [1.361025, 2.362445, 4.25355], [0.004968, 1.577653, 6.382877], [5.413613, 4.703164, 4.246925], [4.064512, 3.921994, 6.391023], [4.066187, 2.357232, 4.247539], [2.713157, 1.577153, 6.353514], [2.711087, 4.705731, 8.468939], [1.354601, 3.882475, 10.585214], [1.358105, 2.360065, 8.507756], [0.036897, 1.604572, 10.585439], [5.419225, 4.705666, 8.478528], [4.071544, 3.92078, 10.617288], [4.059827, 2.357273, 8.478342], [2.673362, 1.599937, 10.580313]]}}, {"cell": "close-packed stack, one Ge in layer 2 from a fault", "k_mesh": [13, 13, 5], "energy_eV": -139787.79279184603, "stress_GPa": [[0.8937, -0.0753, -0.052], [-0.0753, 0.8067, 0.03], [-0.052, 0.03, -4.6818]], "total_site_moment_bohr_magnetons": 0.0, "start_made_by": "relaxation in the learned potential PET-OMat", "start_angstrom": {"symbols": ["Ru", "Ge", "Ru", "Ru", "Ru", "Ru", "Ru", "Ru", "Ru", "Ru", "Ru", "Ru", "Ru", "Ru", "Ru", "Ru", "Ru", "Ru", "Ru", "Ru", "Ru", "Ru", "Ru", "Ru"], "cell": [[5.412, 0.0, 0.0], [2.706, 4.686929, 0.0], [-1.353, 0.781155, 12.798]], "positions": [[0.046483, 0.040818, -0.025139], [6.767787, 3.923549, 2.098408], [1.357679, 2.311875, -0.025139], [5.398648, 1.589402, 2.148097], [2.670513, 0.039872, -0.026977], [4.063083, 3.899934, 2.148581], [4.066932, 2.358268, 0.034508], [2.729886, 1.590769, 2.148581], [2.709726, 4.703325, 4.274384], [1.358037, 3.92225, 6.363741], [1.35745, 2.361115, 4.274384], [0.004086, 1.579334, 6.38873], [5.417809, 4.702959, 4.276193], [4.063605, 3.921235, 6.378759], [4.065605, 2.359035, 4.260347], [2.711699, 1.579666, 6.378759], [2.70939, 4.701081, 8.476013], [1.33424, 3.935989, 10.595344], [1.359226, 2.362528, 8.476013], [0.007136, 1.577573, 10.653607], [5.419141, 4.70219, 8.479324], [4.08796, 3.937415, 10.597085], [4.063029, 2.360522, 8.463281], [2.709865, 1.550485, 10.597085]]}, "relaxed_by_dft_angstrom": {"symbols": ["Ru", "Ge", "Ru", "Ru", "Ru", "Ru", "Ru", "Ru", "Ru", "Ru", "Ru", "Ru", "Ru", "Ru", "Ru", "Ru", "Ru", "Ru", "Ru", "Ru", "Ru", "Ru", "Ru", "Ru"], "cell": [[5.412, 0.0, 0.0], [2.706, 4.686929, 0.0], [-1.353, 0.781155, 12.798]], "positions": [[0.033099, 0.040453, -0.014686], [6.770718, 3.921857, 2.108747], [1.351303, 2.323648, -0.014686], [5.393424, 1.592418, 2.138911], [2.67697, 0.036144, -0.018715], [4.065859, 3.894091, 2.138554], [4.070367, 2.356285, 0.019082], [2.736335, 1.591286, 2.138554], [2.710706, 4.702756, 4.264855], [1.359749, 3.921261, 6.358661], [1.358433, 2.360551, 4.264855], [0.000428, 1.581446, 6.388264], [5.417682, 4.703032, 4.27662], [4.06435, 3.916669, 6.384475], [4.064837, 2.359478, 4.253182], [2.716026, 1.581305, 6.384475], [2.707883, 4.704386, 8.479049], [1.34367, 3.930544, 10.581645], [1.35561, 2.362181, 8.479049], [0.012439, 1.574512, 10.674174], [5.418984, 4.70228, 8.488668], [4.080594, 3.939166, 10.598915], [4.064881, 2.359453, 8.462404], [2.704665, 1.555988, 10.598915]]}}, {"cell": "close-packed stack, one Ge in layer 3 from a fault", "k_mesh": [13, 13, 5], "energy_eV": -139787.52249422172, "stress_GPa": [[0.7628, -0.0063, 0.0294], [-0.0063, 0.7555, -0.017], [0.0294, -0.017, -4.9001]], "total_site_moment_bohr_magnetons": 0.0, "start_made_by": "relaxation in the learned potential PET-OMat", "start_angstrom": {"symbols": ["Ru", "Ru", "Ru", "Ru", "Ru", "Ru", "Ru", "Ru", "Ge", "Ru", "Ru", "Ru", "Ru", "Ru", "Ru", "Ru", "Ru", "Ru", "Ru", "Ru", "Ru", "Ru", "Ru", "Ru"], "cell": [[5.412, 0.0, 0.0], [2.706, 4.686929, 0.0], [-1.353, 0.781155, 12.798]], "positions": [[0.010394, 0.013383, 0.039767], [6.769786, 3.922592, 2.120934], [1.342959, 2.368645, 0.000453], [5.416615, 1.578831, 2.120934], [2.70974, -0.002685, 0.004842], [4.065482, 3.921415, 2.118997], [4.079982, 2.370644, 0.004842], [2.711065, 1.578769, 2.140591], [2.710316, 4.703821, 4.260565], [1.354457, 3.920033, 6.39866], [1.377436, 2.34874, 4.243479], [0.005166, 1.582994, 6.39866], [5.415762, 4.725691, 4.243953], [4.067027, 3.920523, 6.401624], [4.044099, 2.349901, 4.243953], [2.71074, 1.578957, 6.371291], [2.709947, 4.704034, 8.466875], [1.355415, 3.909219, 10.60335], [1.360511, 2.358512, 8.487398], [0.015011, 1.587571, 10.60335], [5.418161, 4.707402, 8.483421], [4.067097, 3.920483, 10.608176], [4.061137, 2.356968, 8.483421], [2.700699, 1.584754, 10.584438]]}, "relaxed_by_dft_angstrom": {"symbols": ["Ru", "Ru", "Ru", "Ru", "Ru", "Ru", "Ru", "Ru", "Ge", "Ru", "Ru", "Ru", "Ru", "Ru", "Ru", "Ru", "Ru", "Ru", "Ru", "Ru", "Ru", "Ru", "Ru", "Ru"], "cell": [[5.412, 0.0, 0.0], [2.706, 4.686929, 0.0], [-1.353, 0.781155, 12.798]], "positions": [[0.014013, 0.011293, 0.029749], [6.778001, 3.927577, 2.120149], [1.336351, 2.37246, 0.009417], [5.416405, 1.569224, 2.120149], [2.704837, -0.008877, 0.010752], [4.058505, 3.925444, 2.116078], [4.082893, 2.377985, 0.010752], [2.711535, 1.578498, 2.137936], [2.710159, 4.703911, 4.256148], [1.358439, 3.925634, 6.39708], [1.378145, 2.348331, 4.241524], [0.002307, 1.576744, 6.39708], [5.415324, 4.726117, 4.239549], [4.062269, 3.92327, 6.400748], [4.043511, 2.350067, 4.239549], [2.712211, 1.578107, 6.379584], [2.709023, 4.704567, 8.481812], [1.351416, 3.895509, 10.602195], [1.363917, 2.356545, 8.483423], [0.024885, 1.59789, 10.602195], [5.418653, 4.710684, 8.482474], [4.073201, 3.916959, 10.615039], [4.058541, 2.354901, 8.482474], [2.694462, 1.588355, 10.578117]]}}], "run_times": ["r²SCAN lattice constants in the DFT code (2 atoms): 54 s on 16 vCPUs (Intel Xeon).", "r²SCAN equation of state in the DFT code (2 atoms): 19 s on 16 vCPUs (AMD EPYC).", "vibrations with the learned potential PET-OMat (96 atoms): 56 s on 16 vCPUs (AMD EPYC).", "search for sites, and vibrations, with the learned potential PET-OMat (96 atoms): 72 s on 16 vCPUs (AMD EPYC).", "r²SCAN relaxation, 7 runs (24 to 96 atoms): 39 to 1,016 s each on 16 vCPUs (AMD EPYC, Intel Xeon).", "r²SCAN relaxation (24 atoms): 171 s on 60 vCPUs (AMD EPYC).", "search for states of lower symmetry with the learned potential PET-OMat (24 atoms): 26 s on 16 vCPUs (AMD EPYC)."]}